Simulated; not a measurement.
{"formula": "KLaTeSe", "space_group": "R3m", "property": "band gap", "method": {"name": "HSE06, without phonons or spin–orbit coupling, but for the values that name the coupling", "program": "dft", "known_error": "In our tests on 150 semiconductors to which it gave 1 to 4 eV, HSE06 missed the measured gap by 0.3 eV on average, and was up to about 1 eV too narrow in ionic ones."}, "notes": ["The change that spin–orbit coupling makes to the gap is from HSE06 made self-consistent with it.", "In our tests on 16 gaps under 4 eV, HSE06 with the coupling was 0.2 eV narrower than measured on average, and it can be 1 eV narrower in an ionic crystal.", "Coordinates of k are in the reciprocal axes of the conventional cell."], "structure": {"cell": {"a": 4.542, "c": 23.478}, "sites": [["K", "3a", 0, 0, 0], ["La", "3a", 0, 0, 0.4899], ["Te", "3a", 0, 0, 0.2363], ["Se", "3a", 0, 0, 0.7576]], "relaxed_in": "r²SCAN+rVV10", "starting_structure": "a calculated one from the Alexandria database"}, "values": {"band_gap_eV": 2.37, "gap_type": "indirect", "valence_top_at": "Γ", "conduction_bottom_at": "zone-boundary point k = (0, 0.5, 1)", "least_direct_gap_eV": 2.92, "least_direct_gap_at": "zone-boundary point k = (0, 0.5, 1)", "band_gap_with_spin_orbit_eV": 2.12, "least_direct_gap_with_spin_orbit_eV": 2.77}, "ground_state": {"method": "r²SCAN+rVV10", "program": "dft", "energy_above_hull_meV_per_atom": 11, "band_gap_eV": 2.04, "band_gap_with_spin_orbit_eV": 1.82, "magnetic_order": "none"}, "run_times": {"this_property": ["HSE06 single point with band energies (4 atoms, 64 k-points, bands at 2 k-points): 10 s on 16 vCPUs (AMD EPYC).", "HSE06 single point (4 atoms, 32 k-points): 12 s on 16 vCPUs (Intel Xeon).", "HSE06+SOC single point (4 atoms, 32 k-points): 45 s on 16 vCPUs (Intel Xeon).", "Together these used 18 vCPU-minutes."]}}